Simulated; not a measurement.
{"formula": "Pd5Au4Zn", "space_group": "P4/mmm", "property": "optical response and colour of a metal", "method": {"name": "r²SCAN", "program": "dft", "known_error": "In our tests on 21 metals, its reflectance near 633 nm missed the measured one by 4 percentage points in the median, but by 19 to 28 in copper, TiN and AuAl₂, and in an earlier test by 38 in VN."}, "notes": ["The spectrum is that of independent particles, without local fields or spin–orbit coupling. The free electrons' damping isn't calculated, but taken as 0.1 eV. The transitions between bands are smeared by 0.1 eV, and their lifetimes, which would smooth peaks and dips, are left out.", "A reflectance is a flat surface's at normal incidence, and the colour is that of its mirror reflection in daylight. They and ε are means over polarisations. The film is free-standing and has that mean ε, and the sunlight is AM1.5G. The sphere is far smaller than the wavelength, and a value for a range is a mean over photon energy.", "r²SCAN puts the filled d bands of Au too high, so any transitions from them begin too low, in a true metal by some tenths of an eV.", "The lowest plasmon is taken as the first energy at which ε₁ rises through zero with an ε₂ under 2, or under 5 if that zero is sharp."], "structure": {"cell": {"a": 2.9, "c": 18.695}, "sites": [["Pd", "1a", 0, 0, 0], ["Pd", "2g", 0, 0, 0.2071], ["Pd", "2g", 0, 0, 0.4159], ["Au", "2h", 0.5, 0.5, 0.1035], ["Au", "2h", 0.5, 0.5, 0.31], ["Zn", "1d", 0.5, 0.5, 0.5]], "relaxed_in": "r²SCAN", "starting_structure": "a calculated one from the Alexandria database"}, "values": {"unscreened_plasma_energy_of_free_electrons_eV": 6.16, "least_unscreened_plasma_energy_over_polarisations_eV": 5.49, "polarisation_of_plasmon_and_onset": "across c", "lowest_plasmon_eV": null, "interband_onset_eV": null, "reflectance_percent": {"450 nm": 52, "550 nm": 57, "633 nm": 62, "650 nm": 62}, "permittivity_at_633_nm": {"ε1": -7.7, "ε2": 17}, "interband_ε2": {"0.5 eV": 52, "0.75 eV": 31, "1 eV": 23, "1.25 eV": 23, "1.5 eV": 20, "2 eV": 16, "3 eV": 10, "5 eV": 5.1}, "plasmonic_quality_−ε1/ε2_at_633_nm": 0.46, "colour_CIELAB": {"L*": 80, "a*": 2, "b*": 5, "C*": 5}, "sunlight_absorbed_by_an_opaque_piece_percent": 35, "daylight_through_a_10_nm_film_percent": 29, "width_of_hyperbolic_range_eV": 0.0, "absorption_of_a_small_sphere_in_water_um2_per_um3": {"400 to 700 nm": 20, "700 to 1350 nm": 5.4}, "mean_interband_ε2_from_800_to_2500_nm": 27}, "ground_state": {"method": "r²SCAN", "program": "dft", "energy_above_hull_meV_per_atom": 9, "magnetic_order": "none"}, "notes_on_the_results": {"notes": ["The free electrons' plasma energy is 6.16 eV (6.5 across c and 5.5 along c). The plasmon is given for light polarised across c, where the crystal conducts best. That polarisation's ε₁ first rises through zero at 6.63 eV, but with an ε₂ of 4.0 that is too damped to count as a plasmon. With such a loss a zero counts only if its width is under a fifth of its energy, and this one's width is more than that energy. That polarisation has no plasmon up to 24 eV.", "For light polarised across c, the ε₂ of the transitions between bands is already over 1 at 0.3 eV, the lowest energy that is looked at, so no onset is given.", "The absorption of a small sphere of it in water has no strong, clear peak between 0.5 and 5 eV, but rises to 77 μm² per μm³ by 5 eV. The sphere's plasmon needs ε₁ near −3.5 and a small ε₂.", "From 5.79 eV to 6.62 eV, ε₁ is negative for one polarisation and positive for another. But to count as hyperbolic it has to be larger in size than ε₂ in both, and no such range is 0.05 eV wide. Within that stretch it comes nearest at 6.16 eV, where ε is −0.13 + 4.6i across c and 0.34 + 4.1i along c."]}, "run_times": {"this_property": ["r²SCAN single point with independent-particle optics (10 atoms, 484 k-points, 242-point k-mesh for the optics, 166 bands, k·p interpolation between the k-points): 4.8 min on 4 vCPUs (Intel Xeon)."]}}